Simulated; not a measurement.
{"formula": "Ba2ScO3F", "space_group": "P4/nmm", "property": "electric field gradients and quadrupole couplings", "method": {"name": "r²SCAN", "program": "dft", "known_error": "In our tests on 74 crystals, 83 quadrupole couplings of various elements lay typically 10% from the measured ones, and within 25% four times in five, though small ones can be far off."}, "notes": ["The gradients are for atoms at rest. Vzz is the tensor's principal value of largest size. A coupling is the size of eQVzz/h, for the isotope's tabulated quadrupole moment Q (Stone, IAEA, INDC(NDS)-0833, 2021). A site's number counts its element's sites in the structure's order.", "The remaining notes are on the crystal's structure and ground state.", "The gap in r²SCAN is typically 20 to 30% too narrow, by our tests."], "values": {"sites": {"Ba1": {"Vzz_1e21_V_per_m2": -6.45, "asymmetry": 0.0, "isotope": "137Ba", "quadrupole_coupling_size_MHz": 36.8, "highest_NQR_line_MHz": 18.4}, "Ba2": {"Vzz_1e21_V_per_m2": -6.77, "asymmetry": 0.0, "isotope": "137Ba", "quadrupole_coupling_size_MHz": 38.6, "highest_NQR_line_MHz": 19.3}, "Sc": {"Vzz_1e21_V_per_m2": 4.84, "asymmetry": 0.0, "Vzz_axis": "along c (towards a neighbouring O)", "isotope": "45Sc", "quadrupole_coupling_size_MHz": 25.8, "highest_NQR_line_MHz": 5.52}, "O1": {"Vzz_1e21_V_per_m2": -2.01, "asymmetry": 0.0, "isotope": "17O", "quadrupole_coupling_size_MHz": 1.25, "highest_NQR_line_MHz": 0.374}, "O2": {"Vzz_1e21_V_per_m2": 1.26, "asymmetry": 0.19, "isotope": "17O", "quadrupole_coupling_size_MHz": 0.777, "highest_NQR_line_MHz": 0.231}, "F": {"Vzz_1e21_V_per_m2": 0.23, "asymmetry": 0.0}}}, "structure": {"origin_choice": 2, "cell": {"a": 4.137, "c": 13.693}, "sites": [["Ba", "2c", 0.25, 0.25, 0.1037], ["Ba", "2c", 0.25, 0.25, 0.3792], ["Sc", "2c", 0.25, 0.25, 0.7648], ["O", "2c", 0.25, 0.25, 0.9106], ["O", "4f", 0.75, 0.25, 0.2568], ["F", "2c", 0.25, 0.25, 0.5791]], "relaxed_in": "r²SCAN", "starting_structure": "a calculated one from the Open Quantum Materials Database"}, "ground_state": {"method": "r²SCAN", "program": "dft", "energy_above_hull_meV_per_atom": 0, "magnetic_order": "none"}, "run_times": {"this_property": ["r²SCAN single point with electric field gradients (14 atoms, 243 k-points): 15 s on 4 vCPUs (AMD EPYC)."]}}